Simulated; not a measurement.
{"series": "the passivants of one O vacancy (at O166, a vacancy of O) in a stack of amorphous HfO₂ on monolayer MoS₂, by the passivant", "what_changes": "the passivant", "about": "These values are gathered from the members' own records, and the series may have further members that aren't given here. A pair of members is compared in the methods that have both. The methods disagree on it if two put it in opposite orders, each by more than any stated margin, and it's otherwise too close to tell if one is within that margin. Signs are counted likewise. A percentage is null where the mean size is within the margin. Agreement between methods doesn't show that they're right.", "quantities": [{"quantity": "the binding energy against the free atoms or radicals, in eV, with the Fermi level at mid-gap in monolayer MoS₂", "methods_and_checks": ["Plane-wave PAW DFT, with waves that fade out about a cutoff of 510 eV and end at 561, the one k-point (¼, ¼, ¼) and 0.01 eV of Gaussian smearing. The meta-GGA r²SCAN and the screened hybrid HSE06 each relaxed all the atoms, at a fixed lattice. In this stack r²SCAN has rVV10 and HSE06 has D3(BJ), and the others have no dispersion. In the model that corrects for periodic images, the sheet has its bulk crystal's permittivities over one layer's spacing, and a further 0.6 Å of vacuum, with smoothed edges, parts it from the insulator on each side. That width was fitted to the far atoms' potentials in 58 charged states of such stacks with glasses, and in five with h-BN. The learned potential PET-MAD proposed the forms. Each defect is in its lowest held charge, and a group such as OH is whole unless a note says otherwise. A layer's band edges are calculated apart, in the same functional on a k-mesh, and lined up by the potential at its inner atoms. They are the bulk material's, and lack a thin layer's confinement, though a monolayer's are those of the lone sheet. A crystal's have r²SCAN's shift from spin–orbit coupling, which nothing else has, and a glass's lie in the tails of its bands. Against 10 measured activation energies of H₂'s reaction with dangling bonds and of the H's loss, with zero-point terms, HSE06 was 0.35 eV off on average (16% of their size). That missed our marks, but beat predicting no change between like cases. The others' mean misses were: HISS 0.36 eV (17%), r²SCAN 0.39 eV (18%). At the Si and Ge of a channel, its barriers counted from H₂ in the gas were on average 0.33 eV too low (21%), and its energies to free an H atom 0.48 eV too high (18%). Some of the measured barriers count from H₂ dissolved in the oxide, which could move that first error by 0.1 eV (6%) either way. Those are all in Si, SiGe, SiC or SiO₂, and no other material's, passivant's or step's energy was checked. r²SCAN's anharmonic X–H stretches were on average 2.6% from 12 measured ones, some of them on free surfaces. That failed our check, as it did no better between like cases than predicting no change. Against 10 measured levels of dangling bonds at Si and SiC under SiO₂, HSE06 was 0.58 eV off on average (28% of the gap). That failed our check, as it did no better between like cases than predicting no change. On Si its +1/0 levels were on average 0.31 eV too low (28%), and its 0/−1 levels 0.13 eV too high (12%). On SiC those of a C adatom over a second-layer C, which may not be the measured centre, were 2.01 eV too high (62%). Against 46 measured levels of main-group defects in bulk crystals, placed in the middle of such stacks' channels, HSE06 gave a value for 43, and was 0.13 eV off on average (7% of the gap). That missed our marks, but beat predicting no change between like cases. Against 24 measured levels of transition metals placed likewise, HSE06 was 0.18 eV off on average (13% of the gap). That passed our check. Against 9 measured levels in insulators, which are less surely assigned, HSE06 gave a value for 7, and was 0.54 eV off on average (8% of the insulator's calculated gap), mostly too low. That missed our marks, but beat predicting no change between like cases. Against 36 measured valence offsets at insulators, HSE06 was 0.73 eV off on average (36% of their size), mostly too low. That missed our marks, but beat predicting no change between like cases. HSE06's isotropic hyperfine couplings were a median of 22% from 9 measured ones. That missed our marks, but beat predicting no change between like cases."], "members": [{"member": "2 H", "note": "At mid-gap HSE06 has the charge +2 when bare, and +4 with the passivant. In HSE06's charge +4 the passivant has left the vacancy's neighbours, and bonds only to O129 and O187. The stack's own O128 lies within 1.2 Å of the vacant site, so that charge's energies and levels aren't those of an open vacancy. In HSE06's charge +3 the passivant has left the vacancy's neighbours, and bonds only to O160 and O99. That charge's energies and levels are those of the open vacancy with the passivant beside it. With the passivant: In HSE06's charge +4 the whole sheet has slid along the film, as only so small a cell allows. That is in its energy."}, {"member": "F", "note": "At mid-gap HSE06 has the charge +2 when bare, and +1 with the passivant.", "HSE06": 5.87, "HISS": 5.82, "r²SCAN": 6.31}, {"member": "H", "note": "At mid-gap HSE06 has the charge +2 when bare, and +3 with the passivant. In HSE06's charge +3 the passivant has left the vacancy's neighbours, and bonds only to O95. The vacancy has itself moved or spread, so that charge's energies and levels include a rearrangement, which the bare defect's may lack. In HSE06's charge +2 the passivant has left the vacancy's neighbours, and bonds only to O99. That charge's energies and levels are those of the open vacancy with the passivant beside it. With the passivant: In r²SCAN charge +3 lies 0.69 eV lower, by its relaxation alone, once the defect has moved to a site nearby, which isn't counted here. With the passivant: In HSE06 these atoms have left their sites in the clean stack, by up to 1.8 Å: in charge +3, O129. The energies and levels of such a charge include that rearrangement.", "HSE06": 3.99, "HISS": 4.07, "r²SCAN": 3.79}]}, {"quantity": "the energy that passivation takes up, in eV, with atoms exchanged with their elements and the Fermi level at mid-gap in monolayer MoS₂", "methods_and_checks": ["Plane-wave PAW DFT, with waves that fade out about a cutoff of 510 eV and end at 561, the one k-point (¼, ¼, ¼) and 0.01 eV of Gaussian smearing. The meta-GGA r²SCAN and the screened hybrid HSE06 each relaxed all the atoms, at a fixed lattice. In this stack r²SCAN has rVV10 and HSE06 has D3(BJ), and the others have no dispersion. In the model that corrects for periodic images, the sheet has its bulk crystal's permittivities over one layer's spacing, and a further 0.6 Å of vacuum, with smoothed edges, parts it from the insulator on each side. That width was fitted to the far atoms' potentials in 58 charged states of such stacks with glasses, and in five with h-BN. The learned potential PET-MAD proposed the forms. Each defect is in its lowest held charge, and a group such as OH is whole unless a note says otherwise. A layer's band edges are calculated apart, in the same functional on a k-mesh, and lined up by the potential at its inner atoms. They are the bulk material's, and lack a thin layer's confinement, though a monolayer's are those of the lone sheet. A crystal's have r²SCAN's shift from spin–orbit coupling, which nothing else has, and a glass's lie in the tails of its bands. Against 10 measured activation energies of H₂'s reaction with dangling bonds and of the H's loss, with zero-point terms, HSE06 was 0.35 eV off on average (16% of their size). That missed our marks, but beat predicting no change between like cases. The others' mean misses were: HISS 0.36 eV (17%), r²SCAN 0.39 eV (18%). At the Si and Ge of a channel, its barriers counted from H₂ in the gas were on average 0.33 eV too low (21%), and its energies to free an H atom 0.48 eV too high (18%). Some of the measured barriers count from H₂ dissolved in the oxide, which could move that first error by 0.1 eV (6%) either way. Those are all in Si, SiGe, SiC or SiO₂, and no other material's, passivant's or step's energy was checked. r²SCAN's anharmonic X–H stretches were on average 2.6% from 12 measured ones, some of them on free surfaces. That failed our check, as it did no better between like cases than predicting no change. Against 10 measured levels of dangling bonds at Si and SiC under SiO₂, HSE06 was 0.58 eV off on average (28% of the gap). That failed our check, as it did no better between like cases than predicting no change. On Si its +1/0 levels were on average 0.31 eV too low (28%), and its 0/−1 levels 0.13 eV too high (12%). On SiC those of a C adatom over a second-layer C, which may not be the measured centre, were 2.01 eV too high (62%). Against 46 measured levels of main-group defects in bulk crystals, placed in the middle of such stacks' channels, HSE06 gave a value for 43, and was 0.13 eV off on average (7% of the gap). That missed our marks, but beat predicting no change between like cases. Against 24 measured levels of transition metals placed likewise, HSE06 was 0.18 eV off on average (13% of the gap). That passed our check. Against 9 measured levels in insulators, which are less surely assigned, HSE06 gave a value for 7, and was 0.54 eV off on average (8% of the insulator's calculated gap), mostly too low. That missed our marks, but beat predicting no change between like cases. Against 36 measured valence offsets at insulators, HSE06 was 0.73 eV off on average (36% of their size), mostly too low. That missed our marks, but beat predicting no change between like cases. HSE06's isotropic hyperfine couplings were a median of 22% from 9 measured ones. That missed our marks, but beat predicting no change between like cases."], "members": [{"member": "2 H", "note": "At mid-gap HSE06 has the charge +2 when bare, and +4 with the passivant. In HSE06's charge +4 the passivant has left the vacancy's neighbours, and bonds only to O129 and O187. The stack's own O128 lies within 1.2 Å of the vacant site, so that charge's energies and levels aren't those of an open vacancy. In HSE06's charge +3 the passivant has left the vacancy's neighbours, and bonds only to O160 and O99. That charge's energies and levels are those of the open vacancy with the passivant beside it. With the passivant: In HSE06's charge +4 the whole sheet has slid along the film, as only so small a cell allows. That is in its energy."}, {"member": "F", "note": "At mid-gap HSE06 has the charge +2 when bare, and +1 with the passivant.", "HSE06": -5.09, "HISS": -5.17, "r²SCAN": -5.45}, {"member": "H", "note": "At mid-gap HSE06 has the charge +2 when bare, and +3 with the passivant. In HSE06's charge +3 the passivant has left the vacancy's neighbours, and bonds only to O95. The vacancy has itself moved or spread, so that charge's energies and levels include a rearrangement, which the bare defect's may lack. In HSE06's charge +2 the passivant has left the vacancy's neighbours, and bonds only to O99. That charge's energies and levels are those of the open vacancy with the passivant beside it. With the passivant: In r²SCAN charge +3 lies 0.69 eV lower, by its relaxation alone, once the defect has moved to a site nearby, which isn't counted here. With the passivant: In HSE06 these atoms have left their sites in the clean stack, by up to 1.8 Å: in charge +3, O129. The energies and levels of such a charge include that rearrangement.", "HSE06": -1.72, "HISS": -1.81}]}, {"quantity": "the level +3/+2 with the passivant, in eV over the valence edge of monolayer MoS₂", "methods_and_checks": ["Plane-wave PAW DFT, with waves that fade out about a cutoff of 510 eV and end at 561, the one k-point (¼, ¼, ¼) and 0.01 eV of Gaussian smearing. The meta-GGA r²SCAN and the screened hybrid HSE06 each relaxed all the atoms, at a fixed lattice. In this stack r²SCAN has rVV10 and HSE06 has D3(BJ), and the others have no dispersion. In the model that corrects for periodic images, the sheet has its bulk crystal's permittivities over one layer's spacing, and a further 0.6 Å of vacuum, with smoothed edges, parts it from the insulator on each side. That width was fitted to the far atoms' potentials in 58 charged states of such stacks with glasses, and in five with h-BN. The learned potential PET-MAD proposed the forms. Each defect is in its lowest held charge, and a group such as OH is whole unless a note says otherwise. A layer's band edges are calculated apart, in the same functional on a k-mesh, and lined up by the potential at its inner atoms. They are the bulk material's, and lack a thin layer's confinement, though a monolayer's are those of the lone sheet. A crystal's have r²SCAN's shift from spin–orbit coupling, which nothing else has, and a glass's lie in the tails of its bands. Against 10 measured activation energies of H₂'s reaction with dangling bonds and of the H's loss, with zero-point terms, HSE06 was 0.35 eV off on average (16% of their size). That missed our marks, but beat predicting no change between like cases. The others' mean misses were: HISS 0.36 eV (17%), r²SCAN 0.39 eV (18%). At the Si and Ge of a channel, its barriers counted from H₂ in the gas were on average 0.33 eV too low (21%), and its energies to free an H atom 0.48 eV too high (18%). Some of the measured barriers count from H₂ dissolved in the oxide, which could move that first error by 0.1 eV (6%) either way. Those are all in Si, SiGe, SiC or SiO₂, and no other material's, passivant's or step's energy was checked. r²SCAN's anharmonic X–H stretches were on average 2.6% from 12 measured ones, some of them on free surfaces. That failed our check, as it did no better between like cases than predicting no change. Against 10 measured levels of dangling bonds at Si and SiC under SiO₂, HSE06 was 0.58 eV off on average (28% of the gap). That failed our check, as it did no better between like cases than predicting no change. On Si its +1/0 levels were on average 0.31 eV too low (28%), and its 0/−1 levels 0.13 eV too high (12%). On SiC those of a C adatom over a second-layer C, which may not be the measured centre, were 2.01 eV too high (62%). Against 46 measured levels of main-group defects in bulk crystals, placed in the middle of such stacks' channels, HSE06 gave a value for 43, and was 0.13 eV off on average (7% of the gap). That missed our marks, but beat predicting no change between like cases. Against 24 measured levels of transition metals placed likewise, HSE06 was 0.18 eV off on average (13% of the gap). That passed our check. Against 9 measured levels in insulators, which are less surely assigned, HSE06 gave a value for 7, and was 0.54 eV off on average (8% of the insulator's calculated gap), mostly too low. That missed our marks, but beat predicting no change between like cases. Against 36 measured valence offsets at insulators, HSE06 was 0.73 eV off on average (36% of their size), mostly too low. That missed our marks, but beat predicting no change between like cases. HSE06's isotropic hyperfine couplings were a median of 22% from 9 measured ones. That missed our marks, but beat predicting no change between like cases."], "members": [{"member": "2 H", "note": "In HSE06 these two charges are never the lowest together. In HSE06's charge +4 the passivant has left the vacancy's neighbours, and bonds only to O129 and O187. The stack's own O128 lies within 1.2 Å of the vacant site, so that charge's energies and levels aren't those of an open vacancy. In HSE06's charge +3 the passivant has left the vacancy's neighbours, and bonds only to O160 and O99. That charge's energies and levels are those of the open vacancy with the passivant beside it. With the passivant: In HSE06's charge +4 the whole sheet has slid along the film, as only so small a cell allows. That is in its energy.", "HSE06": 0.4, "HISS": 0.46, "TASK": -0.17, "r²SCAN": -0.08}, {"member": "H", "note": "In HSE06 these two charges are never the lowest together. In HSE06's charge +3 the passivant has left the vacancy's neighbours, and bonds only to O95. The vacancy has itself moved or spread, so that charge's energies and levels include a rearrangement, which the bare defect's may lack. In HSE06's charge +2 the passivant has left the vacancy's neighbours, and bonds only to O99. That charge's energies and levels are those of the open vacancy with the passivant beside it. With the passivant: In r²SCAN charge +3 lies 0.69 eV lower, by its relaxation alone, once the defect has moved to a site nearby, which isn't counted here. With the passivant: In HSE06 these atoms have left their sites in the clean stack, by up to 1.8 Å: in charge +3, O129. The energies and levels of such a charge include that rearrangement.", "HSE06": 2.15, "HISS": 2.23, "TASK": 2.09, "r²SCAN": 1.8}], "agreement": {"margin": 0.05, "HISS against HSE06": {"on_each_member's_sign": {"agree": 2, "disagree": 0}, "on_each_pair's_order": {"agree": 1, "disagree": 0}, "mean_difference": 0.07, "mean_absolute_difference_as_percent_of_the_mean_size": 5.5, "mean_absolute_difference_in_changes_between_members_as_percent_of_their_mean_size": 1.1}, "TASK against HSE06": {"on_each_member's_sign": {"agree": 1, "disagree": 1}, "on_each_pair's_order": {"agree": 1, "disagree": 0}, "mean_difference": -0.315, "mean_absolute_difference_as_percent_of_the_mean_size": 24.7, "mean_absolute_difference_in_changes_between_members_as_percent_of_their_mean_size": 29.1}, "r²SCAN against HSE06": {"on_each_member's_sign": {"agree": 1, "disagree": 1}, "on_each_pair's_order": {"agree": 1, "disagree": 0}, "mean_difference": -0.415, "mean_absolute_difference_as_percent_of_the_mean_size": 32.5, "mean_absolute_difference_in_changes_between_members_as_percent_of_their_mean_size": 7.4}}}, {"quantity": "the level +2/+1 with the passivant, in eV over the valence edge of monolayer MoS₂", "methods_and_checks": ["Plane-wave PAW DFT, with waves that fade out about a cutoff of 510 eV and end at 561, the one k-point (¼, ¼, ¼) and 0.01 eV of Gaussian smearing. The meta-GGA r²SCAN and the screened hybrid HSE06 each relaxed all the atoms, at a fixed lattice. In this stack r²SCAN has rVV10 and HSE06 has D3(BJ), and the others have no dispersion. In the model that corrects for periodic images, the sheet has its bulk crystal's permittivities over one layer's spacing, and a further 0.6 Å of vacuum, with smoothed edges, parts it from the insulator on each side. That width was fitted to the far atoms' potentials in 58 charged states of such stacks with glasses, and in five with h-BN. The learned potential PET-MAD proposed the forms. Each defect is in its lowest held charge, and a group such as OH is whole unless a note says otherwise. A layer's band edges are calculated apart, in the same functional on a k-mesh, and lined up by the potential at its inner atoms. They are the bulk material's, and lack a thin layer's confinement, though a monolayer's are those of the lone sheet. A crystal's have r²SCAN's shift from spin–orbit coupling, which nothing else has, and a glass's lie in the tails of its bands. Against 10 measured activation energies of H₂'s reaction with dangling bonds and of the H's loss, with zero-point terms, HSE06 was 0.35 eV off on average (16% of their size). That missed our marks, but beat predicting no change between like cases. The others' mean misses were: HISS 0.36 eV (17%), r²SCAN 0.39 eV (18%). At the Si and Ge of a channel, its barriers counted from H₂ in the gas were on average 0.33 eV too low (21%), and its energies to free an H atom 0.48 eV too high (18%). Some of the measured barriers count from H₂ dissolved in the oxide, which could move that first error by 0.1 eV (6%) either way. Those are all in Si, SiGe, SiC or SiO₂, and no other material's, passivant's or step's energy was checked. r²SCAN's anharmonic X–H stretches were on average 2.6% from 12 measured ones, some of them on free surfaces. That failed our check, as it did no better between like cases than predicting no change. Against 10 measured levels of dangling bonds at Si and SiC under SiO₂, HSE06 was 0.58 eV off on average (28% of the gap). That failed our check, as it did no better between like cases than predicting no change. On Si its +1/0 levels were on average 0.31 eV too low (28%), and its 0/−1 levels 0.13 eV too high (12%). On SiC those of a C adatom over a second-layer C, which may not be the measured centre, were 2.01 eV too high (62%). Against 46 measured levels of main-group defects in bulk crystals, placed in the middle of such stacks' channels, HSE06 gave a value for 43, and was 0.13 eV off on average (7% of the gap). That missed our marks, but beat predicting no change between like cases. Against 24 measured levels of transition metals placed likewise, HSE06 was 0.18 eV off on average (13% of the gap). That passed our check. Against 9 measured levels in insulators, which are less surely assigned, HSE06 gave a value for 7, and was 0.54 eV off on average (8% of the insulator's calculated gap), mostly too low. That missed our marks, but beat predicting no change between like cases. Against 36 measured valence offsets at insulators, HSE06 was 0.73 eV off on average (36% of their size), mostly too low. That missed our marks, but beat predicting no change between like cases. HSE06's isotropic hyperfine couplings were a median of 22% from 9 measured ones. That missed our marks, but beat predicting no change between like cases."], "members": [{"member": "2 H", "note": "In HSE06 these two charges are never the lowest together. In HSE06's charge +4 the passivant has left the vacancy's neighbours, and bonds only to O129 and O187. The stack's own O128 lies within 1.2 Å of the vacant site, so that charge's energies and levels aren't those of an open vacancy. In HSE06's charge +3 the passivant has left the vacancy's neighbours, and bonds only to O160 and O99. That charge's energies and levels are those of the open vacancy with the passivant beside it. With the passivant: In HSE06's charge +4 the whole sheet has slid along the film, as only so small a cell allows. That is in its energy.", "HSE06": 4.94, "HISS": 5.32, "TASK": 4.98, "r²SCAN": 4.4}, {"member": "H", "note": "In HSE06 these two charges are never the lowest together. In HSE06's charge +3 the passivant has left the vacancy's neighbours, and bonds only to O95. The vacancy has itself moved or spread, so that charge's energies and levels include a rearrangement, which the bare defect's may lack. In HSE06's charge +2 the passivant has left the vacancy's neighbours, and bonds only to O99. That charge's energies and levels are those of the open vacancy with the passivant beside it. With the passivant: In r²SCAN charge +3 lies 0.69 eV lower, by its relaxation alone, once the defect has moved to a site nearby, which isn't counted here. With the passivant: In HSE06 these atoms have left their sites in the clean stack, by up to 1.8 Å: in charge +3, O129. The energies and levels of such a charge include that rearrangement.", "HSE06": 1.28, "HISS": 1.41, "TASK": 0.8, "r²SCAN": 0.83}], "agreement": {"margin": 0.05, "HISS against HSE06": {"on_each_member's_sign": {"agree": 2, "disagree": 0}, "on_each_pair's_order": {"agree": 1, "disagree": 0}, "mean_difference": 0.255, "mean_absolute_difference_as_percent_of_the_mean_size": 8.2, "mean_absolute_difference_in_changes_between_members_as_percent_of_their_mean_size": 6.8}, "TASK against HSE06": {"on_each_member's_sign": {"agree": 2, "disagree": 0}, "on_each_pair's_order": {"agree": 1, "disagree": 0}, "mean_difference": -0.22, "mean_absolute_difference_as_percent_of_the_mean_size": 8.4, "mean_absolute_difference_in_changes_between_members_as_percent_of_their_mean_size": 14.2}, "r²SCAN against HSE06": {"on_each_member's_sign": {"agree": 2, "disagree": 0}, "on_each_pair's_order": {"agree": 1, "disagree": 0}, "mean_difference": -0.495, "mean_absolute_difference_as_percent_of_the_mean_size": 15.9, "mean_absolute_difference_in_changes_between_members_as_percent_of_their_mean_size": 2.5}}}]}